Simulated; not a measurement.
{"material": "amorphous Al₀.₅In₀.₅O₁.₂₉N₀.₁₄ on GaN", "family": "amorphous insulators on GaN and silicon carbide", "design": {"channel": "GaN", "host": "Al", "guest": "In", "share": 0.5, "nitrogen": 0.1}, "what": "one periodic stack of amorphous Al₀.₅In₀.₅O₁.₂₉N₀.₁₄ and GaN(0001), with two interfaces", "formula": "Al26Ga120In26H18N128O75", "method": "Quenched from the melt with the learned potential PET-MAD, and partly relaxed in r²SCAN with the channel's inner planes held. The barriers use this stack's line-up, HSE06 edges for the channel, and dielectric-dependent PBE0 edges for the vibrating glass. The channel is two mirrored halves, whose backs are capped with hydrogen and face each other across a gap.", "check_against_measurements": {"summary": "Barriers for holes were compared with 18 photoemission values from three groups, mostly of simple oxides on GaN. A change of insulator within one group's values was 0.63 eV off, against 1.03 eV for predicting no change, but among the metal oxides alone it was hardly better than predicting no change. Barriers for electrons failed the same check (1.6 eV off, no better than no change), and oxynitrides, the interface's own dipole and the other properties are unchecked.", "properties": {"barrier for holes": {"bar": "missed, with an error in a change of 0.63 eV, where 0.5 was allowed and predicting no change gives 1.03", "least_change_taken_as_resolved": "0.65 eV"}}, "failed": {"barrier for electrons": "an error in a change of 1.63 eV, against a bar of 0.50 and 1.60 for predicting no change"}}, "caveats": ["By our own rule, a cell is partly crystallised if its cations' strongest Bragg peak is over half a perfect crystal's. Glassy ones have 0.15 to 0.4 of it, and some lie between.", "The hybrid's gaps of these glasses can miss those of real films by about 2 eV either way. Silica's is 9.9 eV against a measured 8.9 (Afanas'ev and Stesmans, 2000), and MgO's barriers on GaN are 2.3 eV for holes and 0.1 for electrons, against a measured 1.2 and 2.8 (Supardan and colleagues, 2019)."], "caution": "Some of these results are doubtful; see the notes after them.", "against_photoemission": "This very pair wasn't compared. In the check's Al₂O₃ on GaN, the insulator's conduction edge over the channel's valence edge is 0.13 eV above the median of 3 series of measurements (whose values span 0.8 eV), and the barrier for holes is within 0.1 eV of the median of 2 series of measurements (whose values span 0.8 eV). In the check's Al₀.₆₄Ti₀.₃₆O₁.₆₈ on GaN, the insulator's conduction edge over the channel's valence edge is 1.55 eV above one group's measured value, and the barrier for holes is 0.66 eV above one group's measured value. Nitrogen moves the valence edge, and this design may miss by another amount.", "quench_ps": 13.8, "partly_crystallised": false, "strongest_bragg_peak_of_the_cations": 0.206, "barriers_ev": {"electrons": -0.141, "holes": 0.401}, "r2scan_gap_at_one_k_point_ev": 2.021, "largest_force_left_ev_angstrom": 0.058, "structure_from_learned_potential": {"lattice_angstrom": [[9.567, 5.524, 0.0], [-9.567, 5.524, 0.0], [0.0, 0.0, 47.624]], "sites_fractional": [["Ga", 0.9959, 0.5005, 0.5868], ["Ga", 0.1678, 0.8387, 0.588], ["Ga", 0.0019, 0.004, 0.5912], ["Ga", 0.1666, 0.3364, 0.5895], ["Ga", 0.3355, 0.6663, 0.5889], ["Ga", 0.3381, 0.1727, 0.5918], ["Ga", 0.4979, 0.5007, 0.5924], ["Ga", 0.6638, 0.8341, 0.5889], ["Ga", 0.4998, 0.0031, 0.5864], ["Ga", 0.6696, 0.3369, 0.588], ["Ga", 0.8346, 0.6713, 0.5875], ["Ga", 0.836, 0.1692, 0.588], ["N", 0.168, 0.6682, 0.5765], ["N", 0.3332, 0.0061, 0.5752], ["N", 0.1693, 0.1707, 0.5769], ["N", 0.3345, 0.5005, 0.5762], ["N", 0.4978, 0.8329, 0.5747], ["N", 0.5016, 0.3381, 0.5763], ["N", 0.6628, 0.6662, 0.5767], ["N", 0.833, 0.9996, 0.5759], ["N", 0.6695, 0.17, 0.5752], ["N", 0.8334, 0.5037, 0.5741], ["N", 0.0015, 0.8389, 0.5752], ["N", 0.0023, 0.3368, 0.5748], ["Ga", 0.1674, 0.6672, 0.5348], ["Ga", 0.333, 0.0016, 0.5345], ["Ga", 0.1672, 0.1668, 0.5356], ["Ga", 0.3339, 0.4997, 0.5351], ["Ga", 0.4998, 0.8329, 0.5342], ["Ga", 0.4994, 0.334, 0.5354], ["Ga", 0.6651, 0.6657, 0.5352], ["Ga", 0.8338, 0.9996, 0.535], ["Ga", 0.6675, 0.1675, 0.5343], ["Ga", 0.833, 0.5003, 0.5338], ["Ga", 0.0002, 0.8347, 0.5346], ["Ga", 0.0008, 0.3336, 0.5342], ["N", 0.0, 0.5, 0.5212], ["N", 0.1667, 0.8333, 0.5212], ["N", 0.0, 0.0, 0.5212], ["N", 0.1667, 0.3333, 0.5212], ["N", 0.3333, 0.6667, 0.5212], ["N", 0.3333, 0.1667, 0.5212], ["N", 0.5, 0.5, 0.5212], ["N", 0.6667, 0.8333, 0.5212], ["N", 0.5, 0.0, 0.5212], ["N", 0.6667, 0.3333, 0.5212], ["N", 0.8333, 0.6667, 0.5212], ["N", 0.8333, 0.1667, 0.5212], ["Ga", 0.0, 0.5, 0.4801], ["Ga", 0.1667, 0.8333, 0.4801], ["Ga", 0.0, 0.0, 0.4801], ["Ga", 0.1667, 0.3333, 0.4801], ["Ga", 0.3333, 0.6667, 0.4801], ["Ga", 0.3333, 0.1667, 0.4801], ["Ga", 0.5, 0.5, 0.4801], ["Ga", 0.6667, 0.8333, 0.4801], ["Ga", 0.5, 0.0, 0.4801], ["Ga", 0.6667, 0.3333, 0.4801], ["Ga", 0.8333, 0.6667, 0.4801], ["Ga", 0.8333, 0.1667, 0.4801], ["N", 0.1667, 0.6667, 0.4666], ["N", 0.3333, 1.0, 0.4666], ["N", 0.1667, 0.1667, 0.4666], ["N", 0.3333, 0.5, 0.4666], ["N", 0.5, 0.8333, 0.4666], ["N", 0.5, 0.3333, 0.4666], ["N", 0.6667, 0.6667, 0.4666], ["N", 0.8333, 1.0, 0.4666], ["N", 0.6667, 0.1667, 0.4666], ["N", 0.8333, 0.5, 0.4666], ["N", 0.0, 0.8333, 0.4666], ["N", 1.0, 0.3333, 0.4666], ["Ga", 0.1667, 0.6667, 0.4255], ["Ga", 0.3333, 1.0, 0.4255], ["Ga", 0.1667, 0.1667, 0.4255], ["Ga", 0.3333, 0.5, 0.4255], ["Ga", 0.5, 0.8333, 0.4255], ["Ga", 0.5, 0.3333, 0.4255], ["Ga", 0.6667, 0.6667, 0.4255], ["Ga", 0.8333, 1.0, 0.4255], ["Ga", 0.6667, 0.1667, 0.4255], ["Ga", 0.8333, 0.5, 0.4255], ["Ga", 0.0, 0.8333, 0.4255], ["Ga", 1.0, 0.3333, 0.4255], ["N", 0.0, 0.5, 0.4121], ["N", 0.1667, 0.8333, 0.4121], ["N", 0.0, 0.0, 0.4121], ["N", 0.1667, 0.3333, 0.4121], ["N", 0.3333, 0.6667, 0.4121], ["N", 0.3333, 0.1667, 0.4121], ["N", 0.5, 0.5, 0.4121], ["N", 0.6667, 0.8333, 0.4121], ["N", 0.5, 0.0, 0.4121], ["N", 0.6667, 0.3333, 0.4121], ["N", 0.8333, 0.6667, 0.4121], ["N", 0.8333, 0.1667, 0.4121], ["Ga", 0.0, 0.5, 0.371], ["Ga", 0.1667, 0.8333, 0.371], ["Ga", 0.0, 0.0, 0.371], ["Ga", 0.1667, 0.3333, 0.371], ["Ga", 0.3333, 0.6667, 0.371], ["Ga", 0.3333, 0.1667, 0.371], ["Ga", 0.5, 0.5, 0.371], ["Ga", 0.6667, 0.8333, 0.371], ["Ga", 0.5, 0.0, 0.371], ["Ga", 0.6667, 0.3333, 0.371], ["Ga", 0.8333, 0.6667, 0.371], ["Ga", 0.8333, 0.1667, 0.371], ["N", 0.1667, 0.6667, 0.3576], ["N", 0.3333, 1.0, 0.3576], ["N", 0.1667, 0.1667, 0.3576], ["N", 0.3333, 0.5, 0.3576], ["N", 0.5, 0.8333, 0.3576], ["N", 0.5, 0.3333, 0.3576], ["N", 0.6667, 0.6667, 0.3576], ["N", 0.8333, 1.0, 0.3576], ["N", 0.6667, 0.1667, 0.3576], ["N", 0.8333, 0.5, 0.3576], ["N", 0.0, 0.8333, 0.3576], ["N", 1.0, 0.3333, 0.3576], ["H", 0.3333, 1.0, 0.3362], ["H", 0.1667, 0.1667, 0.3362], ["H", 0.3333, 0.5, 0.3362], ["H", 0.5, 0.8333, 0.3362], ["H", 0.6667, 0.6667, 0.3362], ["H", 0.6667, 0.1667, 0.3362], ["H", 0.8333, 0.5, 0.3362], ["H", 0.0, 0.8333, 0.3362], ["H", 1.0, 0.3333, 0.3362], ["Ga", 0.9976, 0.4913, 0.0024], ["Ga", 0.1643, 0.8251, 0.0036], ["Ga", 0.9968, 0.992, 0.0014], ["Ga", 0.1679, 0.3315, 0.0018], ["Ga", 0.3363, 0.6642, 0.0002], ["Ga", 0.3266, 0.1562, 0.9988], ["Ga", 0.5005, 0.4953, 0.0016], ["Ga", 0.6654, 0.8355, 0.9976], ["Ga", 0.4983, 0.9951, 0.0007], ["Ga", 0.6642, 0.3285, 0.9979], ["Ga", 0.8343, 0.6615, 0.0014], ["Ga", 0.8346, 0.1588, 0.9981], ["N", 0.1676, 0.6579, 0.0143], ["N", 0.3318, 0.9955, 0.0144], ["N", 0.1642, 0.1624, 0.0131], ["N", 0.3351, 0.4976, 0.0142], ["N", 0.5004, 0.83, 0.0139], ["N", 0.494, 0.3239, 0.0131], ["N", 0.6678, 0.6675, 0.0122], ["N", 0.8315, 0.9949, 0.0136], ["N", 0.6686, 0.1631, 0.0116], ["N", 0.8311, 0.4928, 0.0144], ["N", 0.9982, 0.8275, 0.015], ["N", 0.9979, 0.3254, 0.014], ["Ga", 0.1673, 0.6652, 0.0551], ["Ga", 0.3339, 0.0004, 0.0549], ["Ga", 0.167, 0.1661, 0.0544], ["Ga", 0.3338, 0.5002, 0.0549], ["Ga", 0.5006, 0.833, 0.0545], ["Ga", 0.4992, 0.3314, 0.0541], ["Ga", 0.6671, 0.668, 0.054], ["Ga", 0.8325, 0.9994, 0.0543], ["Ga", 0.6676, 0.1669, 0.0535], ["Ga", 0.8325, 0.4986, 0.0548], ["Ga", 0.9994, 0.8326, 0.0554], ["Ga", 0.9992, 0.3316, 0.0548], ["N", 0.0, 0.5, 0.068], ["N", 0.1667, 0.8333, 0.068], ["N", 0.0, 0.0, 0.068], ["N", 0.1667, 0.3333, 0.068], ["N", 0.3333, 0.6667, 0.068], ["N", 0.3333, 0.1667, 0.068], ["N", 0.5, 0.5, 0.068], ["N", 0.6667, 0.8333, 0.068], ["N", 0.5, 0.0, 0.068], ["N", 0.6667, 0.3333, 0.068], ["N", 0.8333, 0.6667, 0.068], ["N", 0.8333, 0.1667, 0.068], ["Ga", 0.0, 0.5, 0.1091], ["Ga", 0.1667, 0.8333, 0.1091], ["Ga", 0.0, 0.0, 0.1091], ["Ga", 0.1667, 0.3333, 0.1091], ["Ga", 0.3333, 0.6667, 0.1091], ["Ga", 0.3333, 0.1667, 0.1091], ["Ga", 0.5, 0.5, 0.1091], ["Ga", 0.6667, 0.8333, 0.1091], ["Ga", 0.5, 0.0, 0.1091], ["Ga", 0.6667, 0.3333, 0.1091], ["Ga", 0.8333, 0.6667, 0.1091], ["Ga", 0.8333, 0.1667, 0.1091], ["N", 0.1667, 0.6667, 0.1225], ["N", 0.3333, 1.0, 0.1225], ["N", 0.1667, 0.1667, 0.1225], ["N", 0.3333, 0.5, 0.1225], ["N", 0.5, 0.8333, 0.1225], ["N", 0.5, 0.3333, 0.1225], ["N", 0.6667, 0.6667, 0.1225], ["N", 0.8333, 1.0, 0.1225], ["N", 0.6667, 0.1667, 0.1225], ["N", 0.8333, 0.5, 0.1225], ["N", 0.0, 0.8333, 0.1225], ["N", 1.0, 0.3333, 0.1225], ["Ga", 0.1667, 0.6667, 0.1636], ["Ga", 0.3333, 1.0, 0.1636], ["Ga", 0.1667, 0.1667, 0.1636], ["Ga", 0.3333, 0.5, 0.1636], ["Ga", 0.5, 0.8333, 0.1636], ["Ga", 0.5, 0.3333, 0.1636], ["Ga", 0.6667, 0.6667, 0.1636], ["Ga", 0.8333, 1.0, 0.1636], ["Ga", 0.6667, 0.1667, 0.1636], ["Ga", 0.8333, 0.5, 0.1636], ["Ga", 0.0, 0.8333, 0.1636], ["Ga", 1.0, 0.3333, 0.1636], ["N", 0.0, 0.5, 0.177], ["N", 0.1667, 0.8333, 0.177], ["N", 0.0, 0.0, 0.177], ["N", 0.1667, 0.3333, 0.177], ["N", 0.3333, 0.6667, 0.177], ["N", 0.3333, 0.1667, 0.177], ["N", 0.5, 0.5, 0.177], ["N", 0.6667, 0.8333, 0.177], ["N", 0.5, 0.0, 0.177], ["N", 0.6667, 0.3333, 0.177], ["N", 0.8333, 0.6667, 0.177], ["N", 0.8333, 0.1667, 0.177], ["Ga", 0.0, 0.5, 0.2181], ["Ga", 0.1667, 0.8333, 0.2181], ["Ga", 0.0, 0.0, 0.2181], ["Ga", 0.1667, 0.3333, 0.2181], ["Ga", 0.3333, 0.6667, 0.2181], ["Ga", 0.3333, 0.1667, 0.2181], ["Ga", 0.5, 0.5, 0.2181], ["Ga", 0.6667, 0.8333, 0.2181], ["Ga", 0.5, 0.0, 0.2181], ["Ga", 0.6667, 0.3333, 0.2181], ["Ga", 0.8333, 0.6667, 0.2181], ["Ga", 0.8333, 0.1667, 0.2181], ["N", 0.1667, 0.6667, 0.2316], ["N", 0.3333, 1.0, 0.2316], ["N", 0.1667, 0.1667, 0.2316], ["N", 0.3333, 0.5, 0.2316], ["N", 0.5, 0.8333, 0.2316], ["N", 0.5, 0.3333, 0.2316], ["N", 0.6667, 0.6667, 0.2316], ["N", 0.8333, 1.0, 0.2316], ["N", 0.6667, 0.1667, 0.2316], ["N", 0.8333, 0.5, 0.2316], ["N", 0.0, 0.8333, 0.2316], ["N", 1.0, 0.3333, 0.2316], ["H", 0.3333, 1.0, 0.253], ["H", 0.1667, 0.1667, 0.253], ["H", 0.3333, 0.5, 0.253], ["H", 0.5, 0.8333, 0.253], ["H", 0.6667, 0.6667, 0.253], ["H", 0.6667, 0.1667, 0.253], ["H", 0.8333, 0.5, 0.253], ["H", 0.0, 0.8333, 0.253], ["H", 1.0, 0.3333, 0.253], ["O", 0.1864, 0.9539, 0.9183], ["O", 0.6401, 0.9954, 0.6707], ["O", 0.1462, 0.7946, 0.9653], ["O", 0.4544, 0.9595, 0.9633], ["In", 0.1903, 0.8202, 0.7791], ["Al", 0.8459, 0.9771, 0.9412], ["Al", 0.6239, 0.6911, 0.9069], ["Al", 0.5338, 0.3528, 0.646], ["O", 0.6691, 0.5626, 0.9149], ["N", 0.3633, 0.1938, 0.6319], ["O", 0.0395, 0.0681, 0.7529], ["Al", 0.9119, 0.5506, 0.7941], ["In", 0.5081, 0.8493, 0.7022], ["N", 0.4585, 0.6455, 0.685], ["O", 0.1576, 0.275, 0.8646], ["In", 0.4564, 0.5728, 0.7309], ["In", 0.6542, 0.6537, 0.6807], ["Al", 0.7539, 0.1393, 0.8553], ["O", 0.0131, 0.0917, 0.9189], ["O", 0.3866, 0.4825, 0.8317], ["O", 0.8373, 0.6284, 0.9628], ["O", 0.9491, 0.8736, 0.8081], ["O", 0.6987, 0.8939, 0.7247], ["O", 0.9639, 0.8016, 0.7208], ["O", 0.9989, 0.4827, 0.9625], ["In", 0.9943, 0.8341, 0.653], ["O", 0.3346, 0.8421, 0.9218], ["O", 0.6465, 0.6252, 0.8153], ["O", 0.8555, 0.1452, 0.7788], ["O", 0.0475, 0.1407, 0.692], ["Al", 0.0155, 0.3349, 0.9479], ["O", 0.2065, 0.8041, 0.8651], ["O", 0.6422, 0.8411, 0.6276], ["O", 0.2546, 0.9867, 0.7531], ["N", 0.6304, 0.5485, 0.722], ["O", 0.1694, 0.5334, 0.8726], ["In", 0.8186, 0.0035, 0.6493], ["N", 0.0012, 0.0084, 0.6311], ["O", 0.8476, 0.6692, 0.6256], ["In", 0.1764, 0.1727, 0.652], ["O", 0.4917, 0.9875, 0.6243], ["O", 0.958, 0.4505, 0.7723], ["Al", 0.8296, 0.5226, 0.6444], ["O", 0.4962, 0.9812, 0.7787], ["N", 0.3724, 0.6293, 0.7633], ["O", 0.8713, 0.1891, 0.626], ["O", 0.8522, 0.4303, 0.713], ["In", 0.5542, 0.8346, 0.8665], ["O", 0.8704, 0.5768, 0.8631], ["N", 0.4328, 0.7884, 0.8292], ["O", 0.9007, 0.1499, 0.8357], ["O", 0.5796, 0.3944, 0.8537], ["In", 0.9651, 0.0574, 0.7949], ["O", 0.1817, 0.3679, 0.9629], ["In", 0.2132, 0.645, 0.8361], ["O", 0.162, 0.3584, 0.6292], ["Al", 0.5533, 0.5287, 0.8454], ["O", 0.9726, 0.4846, 0.6264], ["O", 0.7943, 0.8333, 0.916], ["O", 0.1816, 0.9685, 0.6784], ["O", 0.6007, 0.0753, 0.8369], ["O", 0.1719, 0.8406, 0.627], ["Al", 0.1197, 0.0415, 0.9382], ["O", 0.2909, 0.3587, 0.6767], ["In", 0.1684, 0.6749, 0.6492], ["O", 0.7456, 0.0136, 0.8792], ["In", 0.1756, 0.8601, 0.715], ["Al", 0.1908, 0.4058, 0.8907], ["Al", 0.3492, 0.4974, 0.9476], ["O", 0.6477, 0.3462, 0.9608], ["Al", 0.2156, 0.3418, 0.8289], ["O", 0.6795, 0.4924, 0.6663], ["O", 0.6085, 0.6716, 0.8699], ["O", 0.9766, 0.9641, 0.9631], ["Al", 0.7396, 0.4115, 0.8498], ["In", 0.2558, 0.1744, 0.764], ["O", 0.1329, 0.433, 0.8147], ["In", 0.8428, 0.5936, 0.7315], ["In", 0.9162, 0.9612, 0.7173], ["O", 0.1028, 0.3994, 0.7212], ["O", 0.4718, 0.4813, 0.6324], ["O", 0.8938, 0.2923, 0.6747], ["In", 0.1568, 0.5255, 0.758], ["O", 0.3098, 0.3289, 0.7312], ["O", 0.1821, 0.2062, 0.8037], ["O", 0.3733, 0.6622, 0.9614], ["Al", 0.3369, 0.5094, 0.6538], ["Al", 0.4714, 0.8269, 0.9414], ["O", 0.4658, 0.2211, 0.7518], ["N", 0.018, 0.6623, 0.9133], ["In", 0.6791, 0.9898, 0.7608], ["Al", 0.6607, 0.4981, 0.9482], ["Al", 0.9988, 0.3494, 0.6429], ["O", 0.2972, 0.9648, 0.8136], ["O", 0.1186, 0.6865, 0.7419], ["Al", 0.4593, 0.0559, 0.7477], ["O", 0.5032, 0.4997, 0.962], ["Al", 0.4592, 0.9669, 0.8161], ["Al", 0.9992, 0.6405, 0.9505], ["O", 0.3888, 0.9191, 0.7214], ["O", 0.8346, 0.6316, 0.7754], ["In", 0.9702, 0.0759, 0.8748], ["O", 0.8001, 0.3075, 0.8682], ["O", 0.2735, 0.091, 0.9617], ["N", 0.0733, 0.6831, 0.8112], ["O", 0.3512, 0.6639, 0.6294], ["Al", 0.4987, 0.8529, 0.6428], ["O", 0.0349, 0.3587, 0.9119], ["O", 0.1349, 0.4939, 0.6694], ["O", 0.6815, 0.3635, 0.6264], ["In", 0.6963, 0.1993, 0.6924], ["Al", 0.1901, 0.8091, 0.9008], ["In", 0.4879, 0.6707, 0.8006], ["O", 0.9929, 0.9031, 0.8681], ["Al", 0.2963, 0.9431, 0.9471], ["In", 0.9177, 0.3085, 0.8058], ["O", 0.7024, 0.8343, 0.7833], ["Al", 0.1754, 0.3012, 0.7067], ["O", 0.5227, 0.7724, 0.9107], ["O", 0.5214, 0.2246, 0.6793], ["In", 0.0988, 0.8608, 0.8367], ["In", 0.8778, 0.7199, 0.8934], ["In", 0.9718, 0.486, 0.8878], ["O", 0.3342, 0.4652, 0.9125], ["In", 0.5058, 0.3332, 0.7149], ["Al", 0.7861, 0.7407, 0.7944], ["O", 0.9779, 0.6386, 0.669], ["O", 0.3606, 0.8371, 0.6674], ["O", 0.8303, 0.8506, 0.6765], ["O", 0.6686, 0.8861, 0.9596], ["O", 0.6348, 0.1204, 0.7323], ["O", 0.8846, 0.166, 0.96], ["Al", 0.9996, 0.4353, 0.6975], ["O", 0.8028, 0.4082, 0.8159], ["In", 0.3584, 0.0203, 0.6521]]}, "structure_after_r2scan": {"lattice_angstrom": [[9.567, 5.524, 0.0], [-9.567, 5.524, 0.0], [0.0, 0.0, 47.624]], "sites_fractional": [["Ga", 0.9957, 0.5006, 0.5876], ["Ga", 0.1691, 0.838, 0.5884], ["Ga", 0.0035, 0.0057, 0.5907], ["Ga", 0.1639, 0.3361, 0.5892], ["Ga", 0.3372, 0.6662, 0.5899], ["Ga", 0.3396, 0.1741, 0.5916], ["Ga", 0.5002, 0.5018, 0.5913], ["Ga", 0.6651, 0.8358, 0.5889], ["Ga", 0.4999, 0.0031, 0.5867], ["Ga", 0.6709, 0.3386, 0.5878], ["Ga", 0.8354, 0.6725, 0.5874], ["Ga", 0.8352, 0.1703, 0.5882], ["N", 0.1693, 0.6675, 0.577], ["N", 0.3337, 0.0063, 0.5753], ["N", 0.1711, 0.1723, 0.5766], ["N", 0.3346, 0.5007, 0.5765], ["N", 0.4978, 0.8329, 0.575], ["N", 0.5029, 0.339, 0.5759], ["N", 0.6642, 0.6682, 0.5764], ["N", 0.834, 0.0015, 0.5759], ["N", 0.6686, 0.1704, 0.5752], ["N", 0.8349, 0.5052, 0.5741], ["N", 0.0034, 0.8397, 0.5753], ["N", 0.0005, 0.3375, 0.5746], ["Ga", 0.1675, 0.6668, 0.5351], ["Ga", 0.333, 0.0016, 0.5347], ["Ga", 0.1676, 0.1672, 0.5355], ["Ga", 0.3338, 0.4999, 0.5352], ["Ga", 0.4996, 0.8327, 0.5344], ["Ga", 0.4996, 0.334, 0.5351], ["Ga", 0.6655, 0.6662, 0.5351], ["Ga", 0.8338, 1.0, 0.535], ["Ga", 0.6674, 0.1675, 0.5344], ["Ga", 0.8334, 0.5006, 0.5339], ["Ga", 0.0006, 0.8349, 0.5347], ["Ga", 0.0004, 0.3338, 0.5342], ["N", 0.0, 0.5, 0.5212], ["N", 0.1667, 0.8333, 0.5212], ["N", 0.0, 0.0, 0.5212], ["N", 0.1667, 0.3333, 0.5212], ["N", 0.3333, 0.6667, 0.5212], ["N", 0.3333, 0.1667, 0.5212], ["N", 0.5, 0.5, 0.5212], ["N", 0.6667, 0.8333, 0.5212], ["N", 0.5, 0.0, 0.5212], ["N", 0.6667, 0.3333, 0.5212], ["N", 0.8333, 0.6667, 0.5212], ["N", 0.8333, 0.1667, 0.5212], ["Ga", 0.0, 0.5, 0.4801], ["Ga", 0.1667, 0.8333, 0.4801], ["Ga", 0.0, 0.0, 0.4801], ["Ga", 0.1667, 0.3333, 0.4801], ["Ga", 0.3333, 0.6667, 0.4801], ["Ga", 0.3333, 0.1667, 0.4801], ["Ga", 0.5, 0.5, 0.4801], ["Ga", 0.6667, 0.8333, 0.4801], ["Ga", 0.5, 0.0, 0.4801], ["Ga", 0.6667, 0.3333, 0.4801], ["Ga", 0.8333, 0.6667, 0.4801], ["Ga", 0.8333, 0.1667, 0.4801], ["N", 0.1667, 0.6667, 0.4666], ["N", 0.3333, 1.0, 0.4666], ["N", 0.1667, 0.1667, 0.4666], ["N", 0.3333, 0.5, 0.4666], ["N", 0.5, 0.8333, 0.4666], ["N", 0.5, 0.3333, 0.4666], ["N", 0.6667, 0.6667, 0.4666], ["N", 0.8333, 1.0, 0.4666], ["N", 0.6667, 0.1667, 0.4666], ["N", 0.8333, 0.5, 0.4666], ["N", 0.0, 0.8333, 0.4666], ["N", 1.0, 0.3333, 0.4666], ["Ga", 0.1667, 0.6667, 0.4255], ["Ga", 0.3333, 1.0, 0.4255], ["Ga", 0.1667, 0.1667, 0.4255], ["Ga", 0.3333, 0.5, 0.4255], ["Ga", 0.5, 0.8333, 0.4255], ["Ga", 0.5, 0.3333, 0.4255], ["Ga", 0.6667, 0.6667, 0.4255], ["Ga", 0.8333, 1.0, 0.4255], ["Ga", 0.6667, 0.1667, 0.4255], ["Ga", 0.8333, 0.5, 0.4255], ["Ga", 0.0, 0.8333, 0.4255], ["Ga", 1.0, 0.3333, 0.4255], ["N", 0.0, 0.5, 0.4121], ["N", 0.1667, 0.8333, 0.4121], ["N", 0.0, 0.0, 0.4121], ["N", 0.1667, 0.3333, 0.4121], ["N", 0.3333, 0.6667, 0.4121], ["N", 0.3333, 0.1667, 0.4121], ["N", 0.5, 0.5, 0.4121], ["N", 0.6667, 0.8333, 0.4121], ["N", 0.5, 0.0, 0.4121], ["N", 0.6667, 0.3333, 0.4121], ["N", 0.8333, 0.6667, 0.4121], ["N", 0.8333, 0.1667, 0.4121], ["Ga", 0.0, 0.5, 0.371], ["Ga", 0.1667, 0.8333, 0.371], ["Ga", 0.0, 0.0, 0.371], ["Ga", 0.1667, 0.3333, 0.371], ["Ga", 0.3333, 0.6667, 0.371], ["Ga", 0.3333, 0.1667, 0.371], ["Ga", 0.5, 0.5, 0.371], ["Ga", 0.6667, 0.8333, 0.371], ["Ga", 0.5, 0.0, 0.371], ["Ga", 0.6667, 0.3333, 0.371], ["Ga", 0.8333, 0.6667, 0.371], ["Ga", 0.8333, 0.1667, 0.371], ["N", 0.1667, 0.6667, 0.3576], ["N", 0.3333, 1.0, 0.3576], ["N", 0.1667, 0.1667, 0.3576], ["N", 0.3333, 0.5, 0.3576], ["N", 0.5, 0.8333, 0.3576], ["N", 0.5, 0.3333, 0.3576], ["N", 0.6667, 0.6667, 0.3576], ["N", 0.8333, 1.0, 0.3576], ["N", 0.6667, 0.1667, 0.3576], ["N", 0.8333, 0.5, 0.3576], ["N", 0.0, 0.8333, 0.3576], ["N", 1.0, 0.3333, 0.3576], ["H", 0.3333, 1.0, 0.3362], ["H", 0.1667, 0.1667, 0.3362], ["H", 0.3333, 0.5, 0.3362], ["H", 0.5, 0.8333, 0.3362], ["H", 0.6667, 0.6667, 0.3362], ["H", 0.6667, 0.1667, 0.3362], ["H", 0.8333, 0.5, 0.3362], ["H", 0.0, 0.8333, 0.3362], ["H", 1.0, 0.3333, 0.3362], ["Ga", 0.9975, 0.4931, 0.0019], ["Ga", 0.1642, 0.8269, 0.0035], ["Ga", 0.9968, 0.9939, 0.0012], ["Ga", 0.1679, 0.3335, 0.0015], ["Ga", 0.3366, 0.666, 0.0001], ["Ga", 0.3265, 0.1581, 0.9988], ["Ga", 0.4997, 0.4967, 0.0012], ["Ga", 0.6657, 0.838, 0.9974], ["Ga", 0.4982, 0.9971, 0.0007], ["Ga", 0.6643, 0.3312, 0.9975], ["Ga", 0.8338, 0.6633, 0.0011], ["Ga", 0.8347, 0.1608, 0.9979], ["N", 0.1675, 0.6595, 0.0142], ["N", 0.3314, 0.9971, 0.0144], ["N", 0.1643, 0.1644, 0.0131], ["N", 0.3349, 0.4992, 0.0141], ["N", 0.5005, 0.8319, 0.0138], ["N", 0.4942, 0.3259, 0.0129], ["N", 0.6673, 0.6689, 0.0121], ["N", 0.8318, 0.9972, 0.0136], ["N", 0.6688, 0.1656, 0.0113], ["N", 0.8314, 0.4949, 0.0142], ["N", 0.998, 0.8291, 0.0148], ["N", 0.9981, 0.3275, 0.0137], ["Ga", 0.1673, 0.6653, 0.055], ["Ga", 0.3338, 0.0006, 0.0549], ["Ga", 0.1669, 0.1664, 0.0543], ["Ga", 0.3338, 0.5003, 0.0548], ["Ga", 0.5006, 0.8332, 0.0544], ["Ga", 0.4992, 0.3317, 0.054], ["Ga", 0.667, 0.6682, 0.0539], ["Ga", 0.8324, 0.9997, 0.0542], ["Ga", 0.6677, 0.1674, 0.0534], ["Ga", 0.8325, 0.4989, 0.0547], ["Ga", 0.9992, 0.8328, 0.0553], ["Ga", 0.9991, 0.3319, 0.0546], ["N", 0.0, 0.5, 0.068], ["N", 0.1667, 0.8333, 0.068], ["N", 0.0, 0.0, 0.068], ["N", 0.1667, 0.3333, 0.068], ["N", 0.3333, 0.6667, 0.068], ["N", 0.3333, 0.1667, 0.068], ["N", 0.5, 0.5, 0.068], ["N", 0.6667, 0.8333, 0.068], ["N", 0.5, 0.0, 0.068], ["N", 0.6667, 0.3333, 0.068], ["N", 0.8333, 0.6667, 0.068], ["N", 0.8333, 0.1667, 0.068], ["Ga", 0.0, 0.5, 0.1091], ["Ga", 0.1667, 0.8333, 0.1091], ["Ga", 0.0, 0.0, 0.1091], ["Ga", 0.1667, 0.3333, 0.1091], ["Ga", 0.3333, 0.6667, 0.1091], ["Ga", 0.3333, 0.1667, 0.1091], ["Ga", 0.5, 0.5, 0.1091], ["Ga", 0.6667, 0.8333, 0.1091], ["Ga", 0.5, 0.0, 0.1091], ["Ga", 0.6667, 0.3333, 0.1091], ["Ga", 0.8333, 0.6667, 0.1091], ["Ga", 0.8333, 0.1667, 0.1091], ["N", 0.1667, 0.6667, 0.1225], ["N", 0.3333, 1.0, 0.1225], ["N", 0.1667, 0.1667, 0.1225], ["N", 0.3333, 0.5, 0.1225], ["N", 0.5, 0.8333, 0.1225], ["N", 0.5, 0.3333, 0.1225], ["N", 0.6667, 0.6667, 0.1225], ["N", 0.8333, 1.0, 0.1225], ["N", 0.6667, 0.1667, 0.1225], ["N", 0.8333, 0.5, 0.1225], ["N", 0.0, 0.8333, 0.1225], ["N", 1.0, 0.3333, 0.1225], ["Ga", 0.1667, 0.6667, 0.1636], ["Ga", 0.3333, 1.0, 0.1636], ["Ga", 0.1667, 0.1667, 0.1636], ["Ga", 0.3333, 0.5, 0.1636], ["Ga", 0.5, 0.8333, 0.1636], ["Ga", 0.5, 0.3333, 0.1636], ["Ga", 0.6667, 0.6667, 0.1636], ["Ga", 0.8333, 1.0, 0.1636], ["Ga", 0.6667, 0.1667, 0.1636], ["Ga", 0.8333, 0.5, 0.1636], ["Ga", 0.0, 0.8333, 0.1636], ["Ga", 1.0, 0.3333, 0.1636], ["N", 0.0, 0.5, 0.177], ["N", 0.1667, 0.8333, 0.177], ["N", 0.0, 0.0, 0.177], ["N", 0.1667, 0.3333, 0.177], ["N", 0.3333, 0.6667, 0.177], ["N", 0.3333, 0.1667, 0.177], ["N", 0.5, 0.5, 0.177], ["N", 0.6667, 0.8333, 0.177], ["N", 0.5, 0.0, 0.177], ["N", 0.6667, 0.3333, 0.177], ["N", 0.8333, 0.6667, 0.177], ["N", 0.8333, 0.1667, 0.177], ["Ga", 0.0, 0.5, 0.2181], ["Ga", 0.1667, 0.8333, 0.2181], ["Ga", 0.0, 0.0, 0.2181], ["Ga", 0.1667, 0.3333, 0.2181], ["Ga", 0.3333, 0.6667, 0.2181], ["Ga", 0.3333, 0.1667, 0.2181], ["Ga", 0.5, 0.5, 0.2181], ["Ga", 0.6667, 0.8333, 0.2181], ["Ga", 0.5, 0.0, 0.2181], ["Ga", 0.6667, 0.3333, 0.2181], ["Ga", 0.8333, 0.6667, 0.2181], ["Ga", 0.8333, 0.1667, 0.2181], ["N", 0.1667, 0.6667, 0.2316], ["N", 0.3333, 1.0, 0.2316], ["N", 0.1667, 0.1667, 0.2316], ["N", 0.3333, 0.5, 0.2316], ["N", 0.5, 0.8333, 0.2316], ["N", 0.5, 0.3333, 0.2316], ["N", 0.6667, 0.6667, 0.2316], ["N", 0.8333, 1.0, 0.2316], ["N", 0.6667, 0.1667, 0.2316], ["N", 0.8333, 0.5, 0.2316], ["N", 0.0, 0.8333, 0.2316], ["N", 1.0, 0.3333, 0.2316], ["H", 0.3333, 1.0, 0.253], ["H", 0.1667, 0.1667, 0.253], ["H", 0.3333, 0.5, 0.253], ["H", 0.5, 0.8333, 0.253], ["H", 0.6667, 0.6667, 0.253], ["H", 0.6667, 0.1667, 0.253], ["H", 0.8333, 0.5, 0.253], ["H", 0.0, 0.8333, 0.253], ["H", 1.0, 0.3333, 0.253], ["O", 0.1858, 0.9574, 0.9183], ["O", 0.6404, 0.9915, 0.6704], ["O", 0.1455, 0.798, 0.9652], ["O", 0.4547, 0.9636, 0.9634], ["In", 0.1601, 0.8256, 0.7801], ["Al", 0.8482, 0.9856, 0.941], ["Al", 0.6286, 0.7033, 0.9068], ["Al", 0.5381, 0.3559, 0.6457], ["O", 0.6687, 0.571, 0.9148], ["N", 0.3671, 0.1973, 0.6318], ["O", 0.0718, 0.0962, 0.75], ["Al", 0.9108, 0.5446, 0.7964], ["In", 0.521, 0.8516, 0.7038], ["N", 0.4858, 0.656, 0.6864], ["O", 0.1644, 0.2803, 0.8636], ["In", 0.4745, 0.5733, 0.7323], ["In", 0.6846, 0.6657, 0.6849], ["Al", 0.7462, 0.1491, 0.86], ["O", 0.0179, 0.0996, 0.9187], ["O", 0.3963, 0.4958, 0.8317], ["O", 0.8368, 0.6324, 0.9625], ["O", 0.9735, 0.8793, 0.8028], ["O", 0.7234, 0.913, 0.7242], ["O", 0.9775, 0.8124, 0.7239], ["O", 0.9986, 0.4855, 0.962], ["In", 0.0045, 0.8439, 0.652], ["O", 0.3345, 0.8454, 0.9221], ["O", 0.66, 0.6378, 0.8161], ["O", 0.8705, 0.146, 0.7809], ["O", 0.0759, 0.1526, 0.6913], ["Al", 0.0162, 0.338, 0.9472], ["O", 0.2143, 0.8102, 0.8658], ["O", 0.6461, 0.8464, 0.6274], ["O", 0.2662, 0.9916, 0.7539], ["N", 0.6562, 0.557, 0.7244], ["O", 0.1602, 0.5302, 0.8712], ["In", 0.8239, 0.0081, 0.649], ["N", 0.0074, 0.0156, 0.6305], ["O", 0.8487, 0.6743, 0.6253], ["In", 0.1829, 0.1903, 0.6501], ["O", 0.4894, 0.986, 0.6245], ["O", 0.9603, 0.4488, 0.7738], ["Al", 0.8321, 0.5295, 0.6446], ["O", 0.5177, 0.9953, 0.7808], ["N", 0.3809, 0.6254, 0.7633], ["O", 0.8599, 0.1904, 0.6263], ["O", 0.8551, 0.4237, 0.7122], ["In", 0.5558, 0.8491, 0.8668], ["O", 0.8703, 0.5859, 0.8628], ["N", 0.4357, 0.7908, 0.8289], ["O", 0.8949, 0.1695, 0.8408], ["O", 0.5773, 0.4025, 0.854], ["In", 0.9941, 0.0665, 0.7907], ["O", 0.1817, 0.3714, 0.9625], ["In", 0.2188, 0.6488, 0.8356], ["O", 0.1466, 0.3478, 0.628], ["Al", 0.5617, 0.5434, 0.8459], ["O", 0.9695, 0.4851, 0.6272], ["O", 0.7994, 0.8422, 0.9161], ["O", 0.1882, 0.9639, 0.6793], ["O", 0.5874, 0.064, 0.8425], ["O", 0.1768, 0.8389, 0.6272], ["Al", 0.1208, 0.0462, 0.9381], ["O", 0.3039, 0.3787, 0.6751], ["In", 0.169, 0.6754, 0.6521], ["O", 0.746, 0.0224, 0.8827], ["In", 0.1871, 0.8616, 0.7157], ["Al", 0.1891, 0.4086, 0.8897], ["Al", 0.3484, 0.5019, 0.947], ["O", 0.6488, 0.3519, 0.9604], ["Al", 0.2295, 0.3504, 0.8285], ["O", 0.6801, 0.4924, 0.667], ["O", 0.6161, 0.688, 0.8698], ["O", 0.9781, 0.9709, 0.9629], ["Al", 0.7366, 0.4182, 0.8514], ["In", 0.284, 0.1906, 0.7632], ["O", 0.1441, 0.4363, 0.8129], ["In", 0.8714, 0.5986, 0.7331], ["In", 0.9394, 0.9757, 0.7163], ["O", 0.1171, 0.3996, 0.7229], ["O", 0.484, 0.487, 0.6313], ["O", 0.8984, 0.266, 0.677], ["In", 0.1639, 0.5293, 0.7603], ["O", 0.3392, 0.3402, 0.7292], ["O", 0.2021, 0.2171, 0.8029], ["O", 0.3734, 0.6655, 0.9613], ["Al", 0.3836, 0.5369, 0.655], ["Al", 0.4715, 0.8313, 0.9416], ["O", 0.4839, 0.2235, 0.7515], ["N", 0.018, 0.6674, 0.913], ["In", 0.6942, 0.9973, 0.7612], ["Al", 0.6595, 0.5029, 0.9477], ["Al", 0.9951, 0.3479, 0.6439], ["O", 0.2966, 0.9648, 0.8135], ["O", 0.1115, 0.6825, 0.7428], ["Al", 0.467, 0.0521, 0.7494], ["O", 0.5008, 0.5016, 0.9616], ["Al", 0.4592, 0.9679, 0.8171], ["Al", 0.9984, 0.6441, 0.9502], ["O", 0.3942, 0.9071, 0.7245], ["O", 0.8401, 0.6281, 0.7766], ["In", 0.969, 0.0852, 0.875], ["O", 0.7836, 0.3138, 0.8728], ["O", 0.2744, 0.0954, 0.9615], ["N", 0.0722, 0.6824, 0.8126], ["O", 0.3596, 0.6641, 0.6309], ["Al", 0.5044, 0.8582, 0.6439], ["O", 0.0334, 0.3601, 0.9112], ["O", 0.1164, 0.4882, 0.6707], ["O", 0.6845, 0.3702, 0.626], ["In", 0.6982, 0.1901, 0.6919], ["Al", 0.1917, 0.8133, 0.9012], ["In", 0.4979, 0.6808, 0.8007], ["O", 0.9877, 0.9096, 0.8661], ["Al", 0.2965, 0.9474, 0.9472], ["In", 0.9257, 0.3087, 0.808], ["O", 0.7115, 0.8353, 0.7818], ["Al", 0.199, 0.3131, 0.7064], ["O", 0.5232, 0.779, 0.9109], ["O", 0.5288, 0.2231, 0.6792], ["In", 0.1037, 0.8633, 0.8383], ["In", 0.8798, 0.7284, 0.8932], ["In", 0.9688, 0.49, 0.8882], ["O", 0.3313, 0.4721, 0.9119], ["In", 0.5419, 0.3434, 0.7154], ["Al", 0.7962, 0.7446, 0.7937], ["O", 0.9761, 0.6501, 0.669], ["O", 0.3648, 0.8367, 0.6687], ["O", 0.8472, 0.8636, 0.6767], ["O", 0.67, 0.8907, 0.9597], ["O", 0.6393, 0.1156, 0.732], ["O", 0.8841, 0.1697, 0.9595], ["Al", 0.9991, 0.4135, 0.6997], ["O", 0.8032, 0.4026, 0.8184], ["In", 0.3611, 0.023, 0.6527]]}, "definitions": "The barrier for holes is the channel's valence edge less the insulator's, and that for electrons is the insulator's conduction edge less the channel's. By our own rule, the glass's valence edge passes over one filled level for every 20 anions, which in oxides usually puts it 0.2 to 0.7 eV under the highest, and with nitrogen can put it further. Its conduction edge passes over up to as many empty levels that are spread over fewer than ten atoms.", "notes_on_the_results": {"known_limit": "Against 12 measured cases on GaN and SiC, ten of this method's conduction edges were within about 0.8 eV, as often high as low. MgO's was about 3 eV too low, and that of an oxide of Al and Ti 1.5 eV too high. So a change in the barrier for electrons between insulators was no better than predicting none. "}, "run_times": ["r²SCAN and HSE06 on the channel's crystal (4 atoms): 11 s on 16 vCPUs (Intel Xeon).", "melt, quench and vibrations of the glass with PET-MAD, 6 runs (121 atoms): 1,070 to 2,894 s each on 4 vCPUs (AMD EPYC, Intel Xeon).", "r²SCAN relaxation of the glass in the DFT code, 6 runs (121 atoms): 257 to 461 s each on 16 vCPUs (Intel Xeon).", "levels of the glass in the DFT code, once with HSE06 and twice with dielectric-dependent PBE0, 6 runs (121 atoms): 355 to 848 s each on 16 vCPUs (Intel Xeon).", "melt and quench of the insulator on the channel with PET-MAD, 10 runs (303 atoms): 591 to 1,480 s each on 16 vCPUs (AMD EPYC, Intel Xeon).", "r²SCAN relaxation of the stack in the DFT code, 10 runs (393 atoms): 342 to 1,116 s each on 16 vCPUs (Intel Xeon)."]}